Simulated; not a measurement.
{"formula": "WO3", "space_group": "Cmcm", "property": "refractive index and optical absorption", "method": {"name": "r²SCAN by independent particles, moved to HSE06's gap, without excitons, local fields, phonons or spin–orbit coupling", "program": "dft", "known_error": "In our tests on 54 crystals with direct gaps over 1.2 eV, it missed the refractive index measured below the gap by 3% on average, while Abbe numbers were about a quarter too high, and absorption near the edge was often only half the measured."}, "notes": ["If p, d or f levels of W form a band edge, spin–orbit coupling mixes them, which can brighten a weak or forbidden transition, though not one that parity forbids, and can shrink the spread between polarisations.", "The onsets share the error of HSE06's gap. In our tests on 25 oxides of early transition metals to which it gave 2 to 4 eV, HSE06 missed the measured gap, mostly an edge of absorption, by 0.4 eV on average, and was usually too wide.", "Coordinates of k are in the reciprocal axes of the conventional cell.", "The remaining notes are on the crystal's structure and ground state.", "The gap in r²SCAN is typically 20 to 30% too narrow, by our tests.", "With spin–orbit coupling a gap in r²SCAN is usually too narrow, so it needn't be nearer the real one than the gap without."], "structure": {"cell": {"a": 5.469, "b": 5.505, "c": 7.431}, "sites": [["W", "4c", 0, 0.0637, 0.25], ["O", "4a", 0, 0, 0], ["O", "8g", 0.2526, 0.7699, 0.25]], "relaxed_in": "r²SCAN", "starting_structure": "a calculated one from the Materials Project"}, "values": {"refractive_index_at_long_wavelengths": 2.23, "electronic_permittivity": 4.98, "refractive_index_at_589_nm": 2.33, "refractive_index_at_589_nm_by_polarisation": {"along a": 2.36, "along b": 2.22, "along c": 2.42}, "birefringence_at_long_wavelengths": 0.154, "birefringence_at_589_nm": 0.199, "abbe_number": 16, "onset_of_direct_absorption_at_1_per_μm_eV": 3.85, "onset_above_band_gap_eV": 1.06, "onset_of_direct_absorption_at_10_per_μm_eV": 3.95, "direct_absorption_at_589_nm_per_μm": 0, "efficiency_of_an_ideal_solar_cell_0.5_μm_thick_by_direct_absorption_percent": 0.7}, "measured": ["Measured on WO3 (P21/c): electronic permittivity 5 (300 K).", "Measured on WO3 (P21/c): refractive index 2.5 (single crystal, 298 K, mean of principal indices, modified Chaulnes method).", "Measured on WO3 (P21/c): refractive index 2.3.", "Measured on WO3 (P21/c): size of the birefringence 0.42 (single crystal, 298 K, maximum birefringence, modified Chaulnes method)."], "ground_state": {"method": "r²SCAN", "program": "dft", "energy_above_hull_meV_per_atom": 0, "magnetic_order": "none"}, "notes_on_the_results": {"notes": ["Every transition is moved up by 0.89 eV, which makes the least direct gap 2.87 eV, as in HSE06. The band gap in HSE06 is 2.79 eV, and without phonons nothing is absorbed between the two.", "The transition across r²SCAN's least direct gap, at the zone-boundary point k = (0.5, 0.5, 0), is weak: its Kane energy 2|p|²/m is 0.02 eV, as a mean over polarisations (0.00 along a, 0.06 along b and 0.00 along c). The first transition at that point whose mean Kane energy is 1 eV or more lies 1.09 eV higher.", "Direct absorption that is under 1 per μm, but can still matter in a thick piece, begins at the least direct gap of 2.87 eV.", "Some polarisation reaches 1 per μm at 3.83 eV, and at 4.14 eV all of them do, a spread of 0.31 eV. By axis, it is first reached at 4.11 eV along a, 4.14 eV along b and 3.83 eV along c.", "Up to 10 eV, the mean ε₂, smoothed, has peaks of 9.1 at 6.5 eV and 2.3 at 8.5 eV.", "Sunlight (AM1.5G) offers 3.2 mA/cm² above the band gap of 2.79 eV, of which a film 500 nm thick on a mirror, with no reflection at its front, absorbs 0.3 by direct transitions. With only the radiative loss of a perfect absorber with that gap, a film's efficiency would be 0.7%.", "Spin–orbit coupling, which is left out, narrows the band gap by 0.14 eV, but hardly changes the least direct one."]}, "run_times": {"this_property": ["HSE06 single point with band energies (8 atoms, 72 k-points, bands at 1 k-point): 8 s on 16 vCPUs (AMD EPYC).", "r²SCAN single point with independent-particle optics, 2 runs (8 atoms, 144 k-points): 8 s (1 k-point for the optics, 23 empty bands) and 2.2 min (35 empty bands) on 4 vCPUs (AMD EPYC).", "Together these used 11 vCPU-minutes."]}}